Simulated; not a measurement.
{"formula": "CaSi2B2O8", "space_group": "P-1", "property": "Bader charges", "method": {"name": "r²SCAN, with Bader's analysis of the density", "program": "our DFT code", "known_error": "In our tests on over 100 crystals, our DFT code's and VASP's mean charges of an element differed by 0.01 e in the median, and by about 0.3 e at most, in perchlorates, where our DFT code's match a calculation with all the electrons."}, "notes": ["Sites are numbered by element in the order of the structure's list, and are given only where an element's atoms differ by 0.05 e or more.", "A Bader charge is not an oxidation state: in a salt it's usually smaller, and in an alloy it also counts how the atoms share the space.", "Our own script averages the atoms' charges, and gives any maximum of the density on a bond between two like atoms of a non-metal or metalloid to those atoms.", "The remaining notes are on the crystal's structure and ground state.", "The gap in r²SCAN is typically 20 to 30% too narrow, by our tests."], "values": {"mean_charges_e": {"Ca": 1.66, "Si": 3.33, "B": 2.43, "O": -1.65}, "charges_of_unlike_sites_e": {"O1": -1.65, "O2": -1.63, "O3": -1.62, "O4": -1.65, "O5": -1.65, "O6": -1.68, "O7": -1.66, "O8": -1.64}, "mean_basin_volumes_Å3": {"Ca": 11.3, "Si": 2.5, "B": 1.2, "O": 11.2}}, "structure": {"cell": {"a": 5.65, "b": 5.676, "c": 7.011, "alpha": 104.13, "beta": 90.91, "gamma": 95.82}, "sites": [["Ca", "2i", 0.0822, 0.3171, 0.2211], ["Si", "2i", 0.3152, 0.8254, 0.5109], ["Si", "2i", 0.4344, 0.9054, 0.1564], ["B", "2i", 0.0576, 0.2036, 0.7691], ["B", "2i", 0.3829, 0.5268, 0.7759], ["O", "2i", 0.0406, 0.7621, 0.4113], ["O", "2i", 0.1295, 0.8798, 0.109], ["O", "2i", 0.1906, 0.4353, 0.8792], ["O", "2i", 0.2422, 0.0202, 0.7376], ["O", "2i", 0.3014, 0.5797, 0.6021], ["O", "2i", 0.3873, 0.074, 0.3947], ["O", "2i", 0.4276, 0.6434, 0.2571], ["O", "2i", 0.4897, 0.2103, 0.0829]], "relaxed_in": "r²SCAN", "starting_structure": "a calculated one from the Materials Cloud three-dimensional crystals database, as copied in the data set Massive Atomic Diversity"}, "ground_state": {"method": "r²SCAN", "program": "our DFT code", "energy_above_hull_meV_per_atom": 159, "magnetic_order": "none"}, "notes_on_the_results": {"notes": ["The remaining notes are on the crystal's structure and ground state.", "The crystal lies 159 meV per atom above another structure of this formula, a measured one (COD 9011472) in space group Pnma."]}, "run_times": {"this_property": ["Our DFT code, r²SCAN single point with Bader charges (26 atoms, 196 k-points): 26 s on 16 vCPUs (AMD EPYC)."]}}